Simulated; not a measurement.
{"formula": "BaAgCu2Cl6", "space_group": "P-1", "property": "relaxed structure and formation energy", "method": {"name": "r²SCAN+U+rVV10 (U = 3 eV on Cu)", "program": "dft", "known_error": "On oxides, oxysalts and halides of mono- and divalent Cu in our tests, each left out of the fit of its elements' energies, it missed measured formation enthalpies by 0.02 eV per atom on average. Its competing phases and elements may have used any of our builds. Put on one zero, their energies agreed within 0.13 meV per atom in nine of ten, but about one magnetic run in fifty ended in another state."}, "notes": ["A learned potential took the relaxation's first steps, and DFT finished it. No distortion of lower symmetry was looked for, except any that an order of spins or orbitals brings, so the crystal may be unstable against one.", "The hull is built from a list of measured and predicted phases of these elements, in the same method. Most of those were relaxed by a learned potential and then loosely by DFT, which in a few left the potential's cell as it was.", "The energies of the metals with a U, and of O₂, F₂ and Cl₂, each have a shift that is fitted to measured formation enthalpies.", "The states at the Fermi level are averaged over about 0.1 eV.", "A label such as Cl1 counts that element's sites, in the structure's order.", "The formation energy is relative to fcc Ag, bcc Ba, Cu's fitted energy and Cl₂'s fitted energy.", "Our list of phases has no other structure of this formula, so none was compared.", "r²SCAN+U+rVV10 can choose the wrong magnetic order, or give one to a crystal that really has none."], "caution": "Some of these results are doubtful; see the notes after them.", "structure": {"cell": {"a": 6.55, "b": 6.921, "c": 7.265, "alpha": 92.66, "beta": 113.43, "gamma": 115.25}, "sites": [["Ag", "1a", 0, 0, 0], ["Ba", "1g", 0, 0.5, 0.5], ["Cu", "2i", 0.4963, 0.2626, 0.7731], ["Cl", "2i", 0.1893, 0.7839, 0.2323], ["Cl", "2i", 0.1905, 0.956, 0.7664], ["Cl", "2i", 0.4542, 0.404, 0.2335]], "relaxed_in": "r²SCAN+U+rVV10 (U = 3 eV on Cu)", "before_relaxation": {"source": "a calculated one from the Alexandria database", "space_group": "R-3", "cell": {"a": 6.914, "c": 20.857}, "sites": [["Ag", "3a", 0, 0, 0], ["Ba", "3b", 0, 0, 0.5], ["Cu", "6c", 0, 0, 0.257], ["Cl", "18f", 0.0003, 0.3624, 0.5888]]}}, "values": {"formation_energy_eV_per_atom": -1.263, "energy_above_hull_meV_per_atom": 116, "band_gap_eV": 0.0, "states_at_fermi_level_per_eV_per_atom": 0.42, "unenhanced_sommerfeld_coefficient_mJ_per_K2_per_mol_of_atoms": 0.99, "density_g_per_cm3": 3.68, "volume_Å3_per_atom": 26.39, "magnetic_order": "ferromagnetic", "kind_of_order_is_decided_in_this_method": false, "net_moment_μB_per_formula_unit": 1.0, "dimensions_of_bonding": 3, "is_polar": false, "nearest_neighbours_Å": {"Cu–Cl": 2.19, "Ag–Cl": 2.55, "Ba–Cl": 3.05}, "neighbours": {"Ag": "6 Cl (2 at 2.55, 2 at 2.60 and 2 at 2.83 Å) [AgCl₆ octahedron, uneven bonds]", "Ba": "6 Cl (2 at 3.05, 2 at 3.06 and 2 at 3.07 Å) [BaCl₆ octahedron, angles 82 to 98°]", "Cu": "3 Cl (2 at 2.19 and 1 at 2.23 Å) [CuCl₃ trigonal plane]", "Cl1": "1 Cu at 2.23 Å, 1 Ag at 2.60 Å (Cu–Cl–Ag 122°) and 1 Ba at 3.06 Å", "Cl2": "1 Cu at 2.19 Å, 1 Ag at 2.55 Å (Cu–Cl–Ag 115°) and 1 Ba at 3.07 Å", "Cl3": "1 Cu at 2.19 Å, 1 Ag at 2.83 Å and 1 Ba at 3.05 Å"}, "lowest_mixture_of_other_formulas": [{"formula": "BaCl2", "space_group": "Pnma", "share_of_atoms": 0.3, "formation_energy_eV_per_atom": -2.955, "structure_is_from": "the Materials Project"}, {"formula": "CuCl2", "space_group": "C2/m", "share_of_atoms": 0.3, "formation_energy_eV_per_atom": -0.754, "structure_is_from": "the Materials Project"}, {"formula": "AgCl", "space_group": "Fm-3m", "share_of_atoms": 0.2, "formation_energy_eV_per_atom": -0.617, "structure_is_from": "the Materials Project"}, {"formula": "CuCl", "space_group": "F-43m", "share_of_atoms": 0.2, "formation_energy_eV_per_atom": -0.718, "structure_is_from": "the Materials Project"}], "energy_above_that_mixture_meV_per_atom": 116}, "notes_on_the_results": {"notes": ["The crystal's relaxation began in space group R-3 with 10 atoms in the primitive cell, and didn't keep that symmetry.", "Through its 6 Cl, Ag shares corners with 6 Ba and 6 Cu. Through its 6 Cl, Ba shares corners with 6 Ag and 6 Cu. Through its 3 Cl, Cu shares corners with 3 Ag and 3 Ba.", "The magnetic order is undecided, since the lowest states are too close to rank with confidence.", "Occupations of the d shells' natural orbitals, out of 1 for each spin, with U = 3 eV on Cu: Cu, majority 1.00 × 2, 0.99 × 2, 0.98 and minority 1.00 × 2, 0.99 × 2, 0.80.", "The electrons with a U may settle in several states, and this is the lowest that a search found in this cell.", "The crystal comes out as a metal with its U, which suits insulators: a U favours moments, and an order of charges or orbitals that would open a gap can be missed."]}, "run_times": {"relaxation_and_ground_state": ["The learned potential PET-MAD, first guess at the structure, which DFT may not use (10 atoms): 10 s on 4 vCPUs (AMD EPYC).", "r²SCAN+U+rVV10 single point, 4 runs (10 atoms, spin-polarised): from 14 s (81 k-points, light settings) to 92 s (50 k-points) on 4 vCPUs, summing to 2.9 min.", "r²SCAN+U+rVV10 single point, 3 runs (spin-polarised, light settings): from 10 s (10 atoms, 98 k-points) to 22 s (20 atoms, 49 k-points) on 16 vCPUs, summing to 46 s.", "r²SCAN+U+rVV10 relaxation, 6 runs (spin-polarised): from 17 s (20 atoms, 80 k-points, 2 steps) to 4.1 min (10 atoms, 150 k-points, 12 steps) on 16 vCPUs, summing to 6.7 min.", "r²SCAN+U+rVV10 single point, 4 runs (10 atoms, 81 k-points, light settings): from 4 s to 10 s (spin-polarised) on 4 vCPUs (AMD EPYC), summing to 28 s.", "r²SCAN+U+rVV10 single point, 46 runs: from 4 s (10 atoms, 128 k-points, spin-polarised, light settings) to 2.0 min (20 atoms, 192 k-points, spin-polarised) on 16 vCPUs, summing to 18 min.", "r²SCAN+U+rVV10 search for the lowest filling of the orbitals, 2 runs (spin-polarised, light settings): 47 s (10 atoms, 12 k-points) and 2.3 min (20 atoms, 6 k-points) on 4 vCPUs (AMD EPYC).", "r²SCAN+U+rVV10 single point with band energies, 2 runs (10 atoms, 392 k-points, spin-polarised): 39 s (bands at 29 k-points) and 3.1 min (bands at 454 k-points) on 16 vCPUs (Intel Xeon).", "Together these used 8.1 vCPU-hours."]}}